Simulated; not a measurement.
{"formula": "TmPO4", "space_group": "I4_1/amd", "property": "dielectric response", "method": {"name": "r²SCAN perturbation theory, at 0 K", "program": "our DFT code", "known_error": "In our tests against measurements, in r²SCAN, electronic permittivities of main-group and closed-shell compounds were typically 4% too high (65 crystals), and static ones under 20 were 4% off (85, mostly measured at room temperature); in oxides with 4f in the core, three electronic ones were within 7% and four static ones under 30 were 1 to 22% off."}, "notes": ["The indices and the reflectance, at normal incidence, hold well below the gap and above the vibrations, and the polarisability is by Clausius and Mossotti's relation. A single permittivity is a mean over directions, and the single index and the reflectance follow from the mean electronic permittivity. The principal indices are listed lowest first, and the birefringence is their spread.", "Tensors have x along a and y in the plane of a and b, and a Born tensor is that of the atom at its site's listed position, with a row for each direction of the field.", "The listed frequencies are harmonic, at Γ and transverse, with each degenerate set given once. Stability away from Γ wasn't calculated.", "The remaining notes are on the crystal's structure and ground state.", "Tm is calculated as trivalent, with its 4f electrons held in the core, so their moment and levels are left out. Its PAW file is pslibrary's, regenerated with an added f projector that was set by agreement with VASP.", "Tm's empty 4f level may really lie below the conduction band, and narrow the gap.", "The gap in r²SCAN is usually too narrow, unless a real 4f level lies inside it."], "caution": "The crystal's structure or ground state is in some doubt; see the notes after the results.", "structure": {"origin_choice": 2, "cell": {"a": 6.803, "c": 5.947}, "sites": [["Tm", "4a", 0, 0.75, 0.125], ["P", "4b", 0, 0.25, 0.375], ["O", "16h", 0, 0.0735, 0.2129]], "relaxed_in": "r²SCAN", "starting_structure": "a measured one from the Crystallography Open Database"}, "values": {"static_permittivity": 8.48, "electronic_permittivity": 3.11, "ionic_permittivity": 5.37, "refractive_index": 1.76, "principal_refractive_indices": [1.733, 1.733, 1.826], "birefringence": 0.093, "reflectance_below_the_gap": 0.077, "electronic_polarisability_Å3_per_formula_unit": 6.79, "static_permittivity_tensor": [[8.06, 0, 0], [0, 8.06, 0], [0, 0, 9.32]], "electronic_permittivity_tensor": [[3.0, 0, 0], [0, 3.0, 0], [0, 0, 3.34]], "born_charges_e": [{"site": "Tm", "mean": 3.89, "tensor": [[3.78, 0, 0], [0, 3.78, 0], [0, 0, 4.12]]}, {"site": "P", "mean": 3.72, "tensor": [[3.4, 0, 0], [0, 3.4, 0], [0, 0, 4.35]]}, {"site": "O", "mean": -1.9, "tensor": [[-1.05, 0, 0], [0, -2.54, -0.53], [0, -0.47, -2.12]]}], "infrared_active_frequencies_cm-1": [204, 265, 344, 513, 633, 994, 1066], "permittivity_that_each_adds": [2.55, 1.61, 0.13, 0.16, 0.14, 0.53, 0.25], "other_optical_frequencies_cm-1": [121, 135, 142, 188, 243, 302, 316, 327, 420, 485, 561, 576, 658, 990, 1005, 1027, 1069], "highest_polar_longitudinal_frequency_cm-1": 1194}, "measured": ["Measured: highest zone-centre phonon 1061 cm⁻¹ (295 K, micro-Raman).", "Measured: highest zone-centre phonon 1065 cm⁻¹ (single crystal, 295 K, polarised Raman scattering).", "Measured: refractive index 1.678 (at 589 nm, in the basal plane).", "Measured: refractive index 1.849 (at 589 nm, along c)."], "ground_state": {"method": "r²SCAN", "program": "our DFT code", "energy_above_hull_meV_per_atom": 0, "magnetic_order_without_4f_moments": "none"}, "notes_on_the_results": {"notes": ["Of the 5.37 that the ions add to the mean permittivity, 2.55 comes from the vibration at 204 cm⁻¹ (kinetic energy 48% O, 35% Tm and 17% P), 1.61 from that at 265 cm⁻¹ (55% O, 35% Tm and 10% P) and 0.53 from that at 994 cm⁻¹ (59% O and 41% P). The polar vibrations' mean frequency, weighted by what each adds and taken over inverse squares, is 248 cm⁻¹.", "The lowest optical vibration's kinetic energy is 100% O, and the highest one's 61% O and 39% P.", "The structure's symmetry forbids piezoelectricity.", "The remaining notes are on the crystal's structure and ground state.", "Learned potentials relaxed some other structures of this formula and put them higher, and DFT didn't calculate them, so one may still be lower."]}, "run_times": {"this_property": ["Our DFT code, r²SCAN DFPT Γ-point phonons, permittivity and Born charges with their ground state (12 atoms, 4×4×4 k-mesh): 41 s on 16 vCPUs (AMD EPYC)."]}}